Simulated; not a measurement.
{"formula": "Cs3CdGe2Br9", "space_group": "P-3m1", "property": "spin–orbit splittings at the band edges", "method": {"name": "r²SCAN with spin–orbit coupling", "program": "dft", "known_error": "In our tests on 11 semiconductors with no atom heavier than tellurium, r²SCAN's split-off energies were typically 5% under the measured ones (in Carrier and Wei, arXiv:cond-mat/0403409), while its gaps are usually too narrow, and its spin splittings have had only one test against measurement (Sakano et al., arXiv:1205.3005)."}, "notes": ["The bands, and so the gap, were made self-consistent with spin–orbit coupling, with no atom moved.", "The crystal has an inversion, which with time reversal keeps every level twofold, so no band's spins are split.", "Coordinates of k are in the reciprocal axes of the conventional cell.", "The remaining notes are on the crystal's structure and ground state.", "The gap of a halide in r²SCAN+rVV10 is typically 25 to 35% too narrow, by our tests."], "structure": {"cell": {"a": 7.78, "c": 9.528}, "sites": [["Cs", "1a", 0, 0, 0], ["Cs", "2d", "1/3", "2/3", 0.3359], ["Cd", "1b", 0, 0, 0.5], ["Ge", "2d", "1/3", "2/3", 0.8352], ["Br", "3e", 0.5, 0, 0], ["Br", "6i", 0.1665, 0.8335, 0.6669]], "relaxed_in": "r²SCAN+rVV10", "starting_structure": "a calculated one from the Alexandria database"}, "values": {"r²SCAN_gap_without_the_coupling_eV": 1.51, "r²SCAN_gap_with_the_coupling_eV": 1.48, "valence_top_at": "near k = (0.15, 0.14, 0.01)", "conduction_bottom_at": "Γ", "valence_spin_splitting_meV": 0, "valence_spin_splitting_coefficient_α_eV_Å": 0, "conduction_spin_splitting_meV": 0, "conduction_spin_splitting_coefficient_α_eV_Å": 0}, "ground_state": {"method": "r²SCAN+rVV10", "program": "dft", "energy_above_hull_meV_per_atom": 16, "magnetic_order": "none"}, "notes_on_the_results": {"notes": ["Without the coupling, neither edge is a threefold level that lies clear of the other bands, so no split-off energy is given."]}, "run_times": {"this_property": ["r²SCAN single point, 2 runs (15 atoms): 15 s (18 k-points) and 22 s (100 k-points) on 4 vCPUs (Intel Xeon).", "r²SCAN single point with band energies (15 atoms, 18 k-points, bands at 45 k-points): 10 s on 16 vCPUs (Intel Xeon).", "r²SCAN single point with band energies, 2 runs (15 atoms, 18 k-points): 24 s (bands at 21 k-points) and 26 s (bands at 15 k-points) on 4 vCPUs (Intel Xeon).", "r²SCAN+SOC single point with band energies (15 atoms, 18 k-points, with a search for the band edges over many further k-points): 16 s on 16 vCPUs (Intel Xeon).", "Together these used 13 vCPU-minutes."]}}